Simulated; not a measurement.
{"material": "bilayer PtI₂", "family": "bilayers of layered halides, oxides and other crystals", "design": {"layer": "PtI2"}, "joint": "bilayer PtI₂", "method": "Two layers in vacuum, at 0 K, with their atoms and lattice relaxed in r²SCAN+rVV10 (PAW, 500 eV, and 700 eV for the lattice). They are also pressed up to 1.2 Å closer and relaxed again, and the lower minimum is kept. Stiffnesses are those between the layers' centres of mass, with each plane of atoms free to move as a whole, and that for shear is the mean of two directions. The parted layers keep the joint's lattice. Where a crystal has two unlike gaps that alternate, only one is calculated. Band gaps are found on a k-mesh, where any spin–orbit shift is r²SCAN's, and any shift to HSE06 is interpolated from a mesh that may be coarser. Energies and forces have no spin–orbit coupling or dipole correction. No other stacking, magnetic order or charge-density wave is sought.", "check_against_measurements": {"summary": "The gap was compared with those of 43 bulk crystals (Crystallography Open Database), 36 of them with halogens outermost. On the 40 that gave a value it was 0.02 Å too wide on average, and 0.11 Å off in a change between two of them, against 1.0 Å for predicting none. Only three had gaps under 2 Å, which came out about 0.16 Å too narrow, and without them the error is 0.09 Å against 0.46. All but one had at most 8 atoms in a layer's cell, as only half of the list does. The comparison leaves out hydroxides, which are unchecked, and five layers with pnictogens outermost that had been compared earlier, one of which was 1.1 Å wider than its bulk crystal. The stiffnesses were compared with 13 crystals' each, nearly all from a bulk crystal's elastic constants or vibrations, which needn't be a bilayer's. A change in the shear stiffness was off by a factor of 2.3, against 2.7 for predicting none, and one in the normal stiffness by a factor of 2.6, which is no better than predicting none. Without that same pnictogen the factors are 1.5 and 1.9. The work of separation is unchecked.", "properties": {"gap between the layers": {"bar": "met", "least_change_taken_as_resolved": "0.35 Å"}}, "failed": {"normal stiffness": "an error in a change of 0.96 in the logarithm, against a bar of 0.25 and 0.88 for predicting no change"}}, "start": "The layers began as they lie in a library's structure of the crystal, in space group 14, which a learned potential had relaxed. Their gap began at 1.04 Å. Once relaxed, they were pressed 1.2 Å closer and relaxed again, which led to the same energy, within 0.002 J/m².", "spins": "The calculation has no spin polarisation.", "k_mesh": [8, 7], "values": {"normal_stiffness_GPa_per_nm": 47.3, "breathing_mode_per_cm": 23.1, "breathing_mode_share_of_rigid_motion": 0.99, "shear_stiffness_GPa_per_nm": 26.4, "shear_modes_per_cm": [12.7, 20.7], "gap_between_outermost_nuclei_angstrom": 0.489, "nearest_atoms": "I–Pt", "nearest_distance_angstrom": 3.53, "work_of_separation_J_per_m2": 0.365, "rigid_pull_angstrom_and_J_per_m2": [[-0.3625, 0.0449], [-0.1825, 0.0097], [-0.0025, 0.0], [0.1775, 0.0068], [0.3575, 0.0238], [0.5375, 0.0466], [0.7175, 0.0721], [0.8975, 0.0983], [1.0775, 0.1241]], "one_layer_as_it_lies_in_the_joint": {"method": "HSE06 plus r²SCAN's spin–orbit shift", "band_gap_eV": 2.39}, "bilayer": {"method": "HSE06 plus r²SCAN's spin–orbit shift", "band_gap_eV": 2.18}}, "structure_before_relaxing": {"lattice_angstrom": [[7.2079, 0.0, 0.0], [0.0, 9.243, 0.0], [0.0, 0.0, 27.0]], "symbols": ["Pt", "I", "I", "I", "I", "Pt", "Pt", "I", "I", "I", "I", "Pt", "Pt", "I", "I", "I", "I", "Pt", "Pt", "I", "I", "I", "I", "Pt"], "positions_angstrom": [[1.223, 1.238, 11.547], [2.658, 2.912, 12.982], [3.231, 0.564, 10.006], [6.262, 1.71, 12.982], [7.132, 8.679, 10.15], [4.827, 3.384, 11.547], [1.933, 8.005, 8.61], [6.835, 4.057, 10.006], [3.528, 5.186, 10.15], [4.102, 7.533, 7.175], [0.498, 6.331, 7.175], [5.537, 5.859, 8.61], [6.853, 1.238, 18.39], [1.08, 2.912, 19.825], [1.653, 0.564, 16.85], [4.684, 1.71, 19.825], [5.554, 8.679, 16.994], [3.249, 3.384, 18.39], [0.355, 8.005, 15.453], [5.257, 4.057, 16.85], [1.95, 5.186, 16.994], [2.524, 7.533, 14.018], [6.128, 6.331, 14.018], [3.959, 5.859, 15.453]], "layer": [0, 0, 0, 0, 0, 0, 0, 0, 0, 0, 0, 0, 1, 1, 1, 1, 1, 1, 1, 1, 1, 1, 1, 1]}, "structure": {"lattice_angstrom": [[6.9458, 0.0, 0.0], [0.0, 8.6412, 0.0], [0.0, 0.0, 27.0]], "symbols": ["Pt", "I", "I", "I", "I", "Pt", "Pt", "I", "I", "I", "I", "Pt", "Pt", "I", "I", "I", "I", "Pt", "Pt", "I", "I", "I", "I", "Pt"], "positions_angstrom": [[1.131, 1.113, 11.795], [2.46, 2.849, 13.257], [3.089, 0.722, 10.12], [5.933, 1.472, 13.257], [6.826, 7.958, 10.347], [4.604, 3.208, 11.795], [1.858, 7.528, 8.722], [6.561, 3.598, 10.12], [3.353, 5.004, 10.347], [3.997, 7.157, 7.263], [0.524, 5.805, 7.263], [5.331, 5.434, 8.722], [6.608, 1.113, 18.281], [0.996, 2.836, 19.74], [1.64, 0.683, 16.656], [4.469, 1.485, 19.74], [5.378, 7.919, 16.882], [3.136, 3.207, 18.281], [0.39, 7.528, 15.208], [5.113, 3.637, 16.656], [1.905, 5.043, 16.882], [2.533, 7.17, 13.746], [6.006, 5.792, 13.746], [3.863, 5.433, 15.208]], "layer": [0, 0, 0, 0, 0, 0, 0, 0, 0, 0, 0, 0, 1, 1, 1, 1, 1, 1, 1, 1, 1, 1, 1, 1]}, "run_times": ["r²SCAN+rVV10 relaxation of the lattice in the DFT code, 2 runs (24 atoms): 889 to 892 s each on 16 vCPUs (AMD EPYC).", "r²SCAN+rVV10 relaxation, 3 runs (12 to 24 atoms): 54 to 227 s each on 16 vCPUs (AMD EPYC).", "r²SCAN+rVV10 single points, 10 runs (24 atoms): 201 to 1,441 s each on 16 vCPUs (AMD EPYC, Intel Xeon).", "r²SCAN+rVV10 band edges, 4 runs (12 to 24 atoms): 15 to 44 s each on 16 vCPUs (AMD EPYC).", "r²SCAN spin–orbit band edges (12 atoms): 249 s on 16 vCPUs (AMD EPYC).", "HSE06 band edges, 2 runs (12 to 24 atoms): 275 to 834 s each on 16 vCPUs (AMD EPYC).", "r²SCAN spin–orbit band edges (24 atoms): 471 s on 60 vCPUs (Intel Xeon)."]}